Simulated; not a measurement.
{"formula": "Cr4GeAsN2", "space_group": "P-6m2", "property": "magnetic moments under pressure", "method": {"name": "r²SCAN, from cells of slightly less and more volume with the shape and atoms relaxed, at 0 K", "program": "dft", "known_error": "In our tests of r²SCAN on three strongly magnetic metals, the net moment's fall with pressure was within 12% of the measured one in two of them, but three times too small in YFe₂, and in 29 crystals whose d ln m/d ln V was 1 or more, another meta-GGA found no magnetic order in half, and typically differed by a factor of two in the rest."}, "notes": ["r²SCAN can give V, Cr or Mn moments that are too large, or that the real metal lacks, and may then make it far too soft. In one test, on ten metals in which a third or more of the atoms were of those elements and had at least 1 μB, three bulk moduli were 24 to 43% below the measured ones, and the rest within 18%.", "The remaining notes are on the crystal's structure and ground state.", "r²SCAN can give a metal moments that are too large, or that the real one lacks, and can choose the wrong order."], "structure": {"cell": {"a": 3.078, "c": 11.645}, "sites": [["Cr", "2g", 0, 0, 0.3477], ["Cr", "2h", "1/3", "2/3", 0.1715], ["Ge", "1a", 0, 0, 0], ["As", "1d", "1/3", "2/3", 0.5], ["N", "2i", "2/3", "1/3", 0.2512]], "relaxed_in": "r²SCAN", "starting_structure": "a calculated one from the Open Quantum Materials Database"}, "values": {"log_moment_slope_with_log_volume": 1.09, "hydrostatic_bulk_modulus_GPa": 157}, "ground_state": {"method": "r²SCAN", "program": "dft", "energy_above_hull_meV_per_atom": 140, "magnetic_order": "antiferromagnetic"}, "notes_on_the_results": {"notes": ["With 2% less and more volume (steps of 0.02 in ln V), and the shape and atoms relaxed, in the same magnetic order, the pressure changes by +3.29 and −3.00 GPa, which is a bulk modulus of 157 GPa. Each 1% of volume changes a by 0.33% and c by 0.34%.", "The integral of the spin density's size, which is 1.36 μB per atom, changes by −2.19% when squeezed and by +2.17% when stretched, so d ln m/d ln V is 1.09."]}, "run_times": {"this_property": ["r²SCAN relaxation in a fixed cell, 5 runs (16 atoms, 768 k-points, spin-polarised): from 46 s (2 steps) to 80 s (4 steps) on 16 vCPUs (Intel Xeon), summing to 5.7 min."]}}